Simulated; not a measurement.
{"formula": "VRuAs", "space_group": "F-43m", "property": "point defect", "of": {"defect": "S on As's site"}, "method": {"name": "DD-RSH-CAM supercell at one k-point, with the atoms held where r²SCAN left them after a search in PBEsol, and corrected for its size", "program": "VASP 6.6.1, with our DFT code for the band gap and the permittivities, and pydefect 0.10.1 for the correction", "known_error": "Seventeen donors' levels were 0.19 eV from measured ones on average, but the six deeper than 0.1 eV were 0.4 off and the worst 1.7."}, "notes": ["Charges from +1 to −1 were calculated, in a supercell of 48 atoms whose images lie 10.0 Å apart. There, at one mean-value k-point, away from Γ, VASP relaxed eleven defect structures with PBEsol, and then, with r²SCAN, the best at each charge that the defect held. A relaxation stops, often at its first step in the second functional, once it is predicted to gain under 4 meV more in the first or 8 meV in the second, and that gain is counted. One that runs out of steps may have up to 50 meV left. The size correction (after Kumagai and Oba) uses a static permittivity of 45."], "caution": "Some of these results are doubtful; see the notes after them.", "structure": {"cell": {"a": 5.75}, "sites": [["V", "4a", 0, 0, 0], ["Ru", "4c", 0.25, 0.25, 0.25], ["As", "4b", 0.5, 0.5, 0.5]], "relaxed_in": "r²SCAN", "starting_structure": "a calculated one from the Open Quantum Materials Database"}, "values": {"host_band_gap_eV": 1.0, "stable_charges": null, "transition_levels": null}, "ground_state": {"method": "r²SCAN", "program": "our DFT code", "energy_above_hull_meV_per_atom": 0, "magnetic_order": "none"}, "notes_on_the_results": {"notes": ["VASP then ran DD-RSH-CAM on two of the defect's structures and on the perfect cell, with the atoms held. Those are the states that were stable in r²SCAN or might become so, and the hybrid hasn't tested any other charge. The valence-band top is the perfect cell's highest level, moved by r²SCAN's step from its k-point to the true top, and the gap of 1.0 eV is DD-RSH-CAM's by our DFT code. DD-RSH-CAM's share of exact exchange falls from 100% at short range to 4% at long range, which is the inverse of the crystal's electronic permittivity, and is half way between at 0.3 Å. Where a band edge is made of d levels whose shell isn't full, DD-RSH-CAM's gap can be far too wide: by 1 to 3 eV in the monoxides from MnO to NiO (Liu et al., 2020, J. Phys.: Condens. Matter 32, 015502). In our tests it is 0.7 eV too wide in TiO₂, whose shell is empty, and in LiCoO₂, whose cobalt has no moment, it is 6.5 eV where HSE06 gives 4.2.", "The defect seems to be neutral at every Fermi level, with no level found in the gap. No positive state was found to be stable in the gap (though the crossing (+1/0) lies only 0.47 eV inside the valence band). No negative state was found to be stable in the gap.", "Counting from the valence-band top, the study from r²SCAN's energies, in HSE06's gap of 1.2 eV, has (+1/0) shallow, under 0.01 eV from the conduction-band bottom by a hydrogen-like model.", "At a charge of 0, with one unpaired electron, it has 4 Ru at 2.42 Å and 6 V at 2.88 Å, where As had 4 Ru at 2.49 Å and 6 V at 2.87 Å.", "At a charge of 0 the host's own atoms have taken moments in the hybrid, which the runs without spin lack. That can make it far too stable, so these levels and energies can't be trusted. At a charge of −1 the extra electrons spread widely from each of the search's usual starting structures that settled in PBEsol, whose conduction band lies too low. So four distorted starting structures were relaxed again at a k-point where that band lies 0.29 eV higher. None gave a settled structure with those electrons localised in the gap. A DX centre isn't ruled out.", "In our runs such a defect very seldom keeps an odd electron at every Fermi level, so another stable charge and its level may well have been missed. Only the nearest neighbours are listed, so longer bonds may be left out.", "The remaining notes are on the crystal's structure and ground state.", "Learned potentials relaxed some other structures of this formula and put them higher, and DFT didn't calculate them, so one may still be lower.", "In r²SCAN, a gap as narrow as this crystal's is often half the real one, or less."]}, "run_times": {"this_property": ["Our DFT code, r²SCAN DFPT permittivity and Born charges with their ground state (3 atoms, 8×8×8 k-mesh, further k-points of its own for the field's response): 16 s on 4 vCPUs (AMD EPYC).", "Our DFT code, RPA@r²SCAN dielectric matrix at one q-point with its ground state (3 atoms, 2×2×2 k-mesh, 427 empty bands, 150 eV screening cutoff): 4 s on 4 vCPUs (AMD EPYC).", "Our DFT code, DD-RSH-CAM single point (3 atoms, 7×7×7 k-mesh): 16 s on 16 vCPUs (AMD EPYC).", "Our DFT code, DD-RSH-CAM's screened stand-in single point with band energies (3 atoms, 7×7×7 k-mesh, bands at 7 k-points): 71 s on 16 vCPUs (AMD EPYC).", "Our DFT code, r²SCAN single point (3 atoms, 6×6×6 k-mesh): 5 s on 4 vCPUs (AMD EPYC).", "Our DFT code, HSE06 single point with band energies (3 atoms, 7×7×7 k-mesh, bands at 7 k-points): 45 s on 16 vCPUs (AMD EPYC).", "Our DFT code, r²SCAN single point with band energies (3 atoms, 7×7×7 k-mesh, bands at 4 k-points): 5 s on 4 vCPUs (AMD EPYC).", "Our DFT code, r²SCAN DFPT Γ-point phonons, permittivity and Born charges with their ground state (3 atoms, 8×8×8 k-mesh, further k-points of its own for the field's response): 19 s on 4 vCPUs (AMD EPYC).", "pydefect, finite-size charge corrections, 10 runs: 2 to 3 s each on 4 vCPUs (AMD EPYC), summing to 27 s.", "Its runs, timed or not, include those on the perfect crystal, and the semilocal search for the defect's structures."]}}